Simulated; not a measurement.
{"formula": "Mg2TiO4", "space_group": "P4_122", "property": "point defect", "of": {"defect": "Cl on O's site", "site": ["O", "8d", 0.0266, 0.2627, 0.7523]}, "method": {"name": "r²SCAN supercell at one k-point, searched from several starting structures in PBEsol, corrected for its size, and set against HSE06's band edges", "program": "VASP 6.6.1, with our DFT code for the band edges and the permittivity, and pydefect 0.10.1 for the correction", "known_error": "Twenty donors' levels were 0.15 eV from measured ones on average, but the seven deeper than 0.1 eV were 0.4 off and the worst 1.4; formation energies were 0.5 eV off for Schottky and Frenkel pairs, nearly all in halides, and a like calculation of neutral oxygen vacancies was 0.8 eV off."}, "notes": ["Charges from +1 to −1 were calculated, in a supercell of 112 atoms whose images lie 11.9 Å apart. There, at one mean-value k-point, away from Γ, VASP relaxed nine defect structures with PBEsol, and then, with r²SCAN, the best at each charge that the defect held. A relaxation stops, often at its first step in the second functional, once it is predicted to gain under 4 meV more in the first or 8 meV in the second, and that gain is counted. One that runs out of steps may have up to 50 meV left. The size correction (after Kumagai and Oba) uses a static permittivity of 13.0 to 18.7 by axis. Of two sites it is on the one that is lowest at a charge of +1, by 0.17 eV in PBEsol. Its other charges were started only there, and on another site its levels may differ.", "Only the nearest neighbours are listed, so longer bonds may be left out. In such a compound of Ti, HSE06's gap may be too wide as well as too narrow, and the levels' depths err with it. The edges' error also passes into the formation energies of charged states, and of those with a shallow or localised carrier.", "The remaining notes are on the crystal's structure and ground state.", "In a wide-gap oxide of Ti, V, Nb, Ta, Mo or W, the gap in r²SCAN is typically 0 to 15% below the measured edge of absorption, by our tests."], "caution": "Some of these results are doubtful; see the notes after them.", "values": {"host_band_gap_eV": 5.23, "stable_charges": [1, 0], "further_charges_may_be_stable": true, "transition_levels": [{"charges": "+1/0", "above_valence_band_eV": 3.98, "below_conduction_band_eV": 1.25, "kind": "electron localised at the defect"}], "formation_energy_with_fermi_level_at_valence_band_top_eV": {"+1": -2.72, "0": 1.25}, "formation_energy_with_fermi_level_in_mid_gap_eV": -0.11, "growth_for_these_energies": {"favours_the_defect": "most", "chemical_potentials_from_elements_at_0_K_eV": {"Cl": -2.6, "O": -4.65}, "in_equilibrium_with": ["the phases into which the crystal would decompose, in its place", "solid MgO from the Materials Project", "solid MgCl₂ from the Materials Project", "solid TiO from the Materials Project"]}, "unpaired_electrons": {"+1": 0, "0": 1}, "capture_of_a_carrier": {"charge_before": 0, "captures": "hole", "zero_phonon_line_eV": 3.98, "relaxation_energy_eV": 1.05, "mean_phonon_energy_meV": 72, "huang_rhys_factor": 14.6, "classical_barrier_to_nonradiative_capture_eV": 2.05, "emission_peak_if_radiative_eV": 2.93, "emission_width_at_300_K_eV": 0.69}}, "structure": {"cell": {"a": 5.978, "c": 8.396}, "sites": [["Mg", "4a", 0, 0.2485, 0], ["Mg", "4c", 0.2521, 0.2521, 0.375], ["Ti", "4b", 0.5, 0.2365, 0], ["O", "8d", 0.0266, 0.2627, 0.7523], ["O", "8d", 0.2607, 0.4831, 0.9834]], "relaxed_in": "r²SCAN", "starting_structure": "a calculated one from the Materials Cloud three-dimensional crystals database, as copied in the data set Massive Atomic Diversity"}, "ground_state": {"method": "r²SCAN", "program": "our DFT code", "energy_above_hull_meV_per_atom": 5, "magnetic_order": "none"}, "notes_on_the_results": {"notes": ["Aligned by the mean electrostatic potential, HSE06's valence-band top lies 0.74 eV below r²SCAN's, and its conduction-band bottom 0.54 eV above r²SCAN's, whose gap is 3.95 eV with the supercell's settings. Unless it is said below, a deep level stays put while those edges move, so its depth changes by that edge's shift.", "At the level (+1/0) the electron is localised on a single Ti (one with 1 Cl and 5 O neighbours). Its energy is taken from the orbital that it fills, in the distorted cell with that orbital empty, since r²SCAN would spread it out, and moves with the conduction-band bottom from r²SCAN to HSE06. It isn't known whether the defect can turn negative, since no starting structure put a second electron into the first one's distortion.", "At a charge of +1, it has 3 Mg at 2.38 to 2.42 Å and 1 Ti at 2.50 Å, where O had 1 Ti at 1.89 Å and 3 Mg at 1.98 to 2.09 Å, and lies 0.4 Å off the site, and one Mg atom has moved 0.8 Å away from the defect's site. At a charge of 0 the defect has the localised electron. 74% of its orbital is on one Ti, with 11% on another Ti nearby. The first Ti's 5 bonds to O, of 1.85 to 2.01 Å, lengthen by between 0.01 and 0.13 Å, and its bond to Cl, of 2.50 Å, shortens by 0.03 Å.", "These energies put the crystal 5 meV per atom above its competing phases of other formulas, which is within the functional's error, so it is taken as level with them, which narrows the chemical potentials' range or fixes them.", "At a charge of 0 the defect can capture a hole from the valence-band top, which frees 3.98 eV. The atoms then move, by 1.6 amu^½ Å in mass-weighted distance, and give 1.05 eV to phonons, so the emission peaks at 2.93 eV. Of that relaxation, 0.35 eV is the correction for the cell's size, mostly for the ions' polarisation beyond it. The motion and its forces are only those within the cell. By the forces that set off that motion, the phonons' mean energy is 72 meV, and so the Huang–Rhys factor is 15. That makes the band 0.65 eV wide at half its height in the cold, and 0.69 eV at 300 K. The two states' parabolas cross 2.0 eV up, which is the classical barrier to capture without light. Any error in HSE06's gap passes into these energies. Stiff modes rule the phonons' mean energy, so the Huang–Rhys factor is a lower bound. The hole is taken from its band's edge, though by this method it first traps itself in this crystal, by 0.76 eV, which would lower the zero-phonon line by as much. In our tests in GaN, this method's emission peaks were 0.15 to 0.9 eV too low.", "At a charge of −1 the extra electrons spread widely from each of the search's usual starting structures that settled in PBEsol, whose conduction band lies too low. So four distorted starting structures were relaxed again at a k-point where that band lies 0.07 eV higher. None gave a settled structure with those electrons localised in the gap. A DX centre isn't ruled out.", "By this method an electron also traps itself in the perfect crystal, by 0.72 eV, so no more than the rest of its depth binds it to the defect.", "Cl₂ and O₂ are taken as no richer than at 1000 K and 1 bar, and all else is at 0 K. With the Fermi level less than 2.72 eV above the valence-band top its energy is below zero, so it would form until it had pushed the Fermi level back."]}, "run_times": {"this_property": ["Our DFT code, r²SCAN single point (28 atoms, 36 k-points): 13 s on 4 vCPUs (AMD EPYC).", "Our DFT code, HSE06 single point (28 atoms, 32 k-points): 52 s on 16 vCPUs (AMD EPYC).", "Our DFT code, r²SCAN single point with band energies (28 atoms, 64 k-points, bands at 4 k-points): 22 s on 4 vCPUs (AMD EPYC).", "Our DFT code, r²SCAN DFPT Γ-point phonons, permittivity and Born charges with their ground state (28 atoms, 36 k-points, further k-points of its own for the field's response): 76 s on 16 vCPUs (AMD EPYC).", "pydefect, finite-size charge corrections, 11 runs: 2 to 3 s each on 4 vCPUs, summing to 27 s.", "Its runs, timed or not, include those on the perfect crystal, and any on an element, but not those behind its hull of competing phases."]}}